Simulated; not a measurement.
{"formula": "Zr2CoCu", "space_group": "P2_1/m", "property": "relaxed structure and formation energy", "method": {"name": "r²SCAN", "program": "dft", "known_error": "On magnetic metals in our tests, it missed measured formation enthalpies by 0.08 eV per atom and volumes by 2% on average. Its competing phases and elements may have used any of our builds. Put on one zero, their energies agreed within 0.13 meV per atom in nine of ten, but about one magnetic run in fifty ended in another state."}, "notes": ["The hull is built from a list of measured and predicted phases of these elements, in the same method. Most of those were relaxed by a learned potential and then loosely by DFT, which in a few left the potential's cell as it was.", "In our tests the cohesive energies of 22 transition metals missed by 0.4 eV per atom on average, and a compound carries its elements' errors in proportion.", "The states at the Fermi level are averaged over about 0.1 eV.", "A label such as Zr1 counts that element's sites, in the structure's order.", "The formation energy is relative to ω-Zr (lower in r²SCAN than its usual form), ferromagnetic fcc Co (lower in r²SCAN than its usual form) and fcc Cu.", "Our list of phases has no other structure of this formula, so none was compared.", "r²SCAN puts the magnetic metals Cr, Fe and Co too low in energy beside many of their compounds, so one that has been made can seem unstable, most of all where that element is among its competing phases. In our tests, the formation energies of CoSb, Co₂P, Zr₂Co, HfCo₂, FeGe, FeSi and Cr₃Si lay about 0.1 to 0.2 eV per atom above measured ones, but those of Pt's alloys with Cr or Fe (CrPt₃, FePt, FePt₃ and Fe₃Pt) lay about as far below."], "caution": "Some of these results are doubtful; see the notes after them.", "structure": {"cell": {"a": 5.419, "b": 4.131, "c": 6.563, "beta": 113.13}, "sites": [["Zr", "2e", 0.2125, 0.25, 0.4254], ["Zr", "2e", 0.2329, 0.25, 0.9137], ["Co", "2e", 0.6595, 0.25, 0.294], ["Cu", "2e", 0.6708, 0.25, 0.8001]], "relaxed_in": "r²SCAN", "before_relaxation": {"source": "a calculated one from the Open Quantum Materials Database", "space_group": "P2_1/m", "cell": {"a": 5.317, "b": 4.047, "c": 6.672, "beta": 108.54}, "sites": [["Zr", "2e", 0.2164, 0.25, 0.438], ["Zr", "2e", 0.221, 0.25, 0.9219], ["Co", "2e", 0.6688, 0.25, 0.2885], ["Cu", "2e", 0.6614, 0.25, 0.791]]}}, "values": {"formation_energy_eV_per_atom": -0.204, "energy_above_hull_meV_per_atom": 37, "cohesive_energy_eV_per_atom": 5.2, "band_gap_eV": 0.0, "states_at_fermi_level_per_eV_per_atom": 0.65, "unenhanced_sommerfeld_coefficient_mJ_per_K2_per_mol_of_atoms": 1.54, "density_g_per_cm3": 7.5, "volume_Å3_per_atom": 16.89, "magnetic_order": "antiferromagnetic", "kind_of_order_is_decided_in_this_method": true, "net_moment_μB_per_formula_unit": 0.0, "dimensions_of_bonding": 3, "is_polar": false, "nearest_neighbours_Å": {"Co–Cu": 2.64, "Zr–Co": 2.65}, "neighbours": {"Zr1": "4 Co (2 at 2.67, 1 at 2.77 and 1 at 2.87 Å), 3 Cu (1 at 2.72 and 2 at 2.76 Å) and 8 Zr at 3.16 to 3.54 Å", "Zr2": "3 Co (1 at 2.65 and 2 at 2.66 Å), 4 Cu (2 at 2.70, 1 at 2.75 and 1 at 2.84 Å) and 6 Zr at 3.16 to 3.40 Å", "Co": "2 Cu at 2.64 Å and 7 Zr at 2.65 to 2.87 Å", "Cu": "2 Co at 2.64 Å and 7 Zr at 2.70 to 2.84 Å"}, "lowest_mixture_of_other_formulas": [{"formula": "ZrCo", "space_group": "Pm-3m", "share_of_atoms": 0.5, "formation_energy_eV_per_atom": -0.318, "structure_is_from": "the Materials Project"}, {"formula": "Zr7Cu10", "space_group": "Cmce", "share_of_atoms": 0.327, "formation_energy_eV_per_atom": -0.183, "structure_is_from": "the Materials Project"}, {"formula": "Zr2Cu", "space_group": "I4/mmm", "share_of_atoms": 0.173, "formation_energy_eV_per_atom": -0.128, "structure_is_from": "the Materials Project"}], "energy_above_that_mixture_meV_per_atom": 37}, "notes_on_the_results": {"notes": ["DFT reaches this structure both by itself and after a learned potential has taken the relaxation's first steps. No distortion of lower symmetry was looked for, except any that an order of spins or orbitals brings, so the crystal may be unstable against one.", "Only some starts reach its moments, and DFT often gives such a metal moments that the real one lacks, so this one's may not be real."]}, "run_times": {"relaxation_and_ground_state": ["The learned potential PET-OMat, first guess at the structure, which DFT may not use (8 atoms): 8 s on 4 vCPUs (Intel Xeon).", "r²SCAN single point, 8 runs (8 atoms): from 14 s (350 k-points, light settings) to 21 s (72 k-points, spin-polarised) on 4 vCPUs (AMD EPYC), summing to 2.2 min.", "r²SCAN single point, 26 runs: from 11 s (8 atoms, 336 k-points, spin-polarised, light settings) to 51 s (16 atoms, 175 k-points, spin-polarised, light settings) on 16 vCPUs (AMD EPYC), summing to 12 min.", "r²SCAN relaxation, 3 runs: from 14 s (8 atoms, 270 k-points, 8 steps) to 52 s (16 atoms, 144 k-points, spin-polarised, 8 steps) on 16 vCPUs (AMD EPYC), summing to 84 s.", "r²SCAN relaxation (8 atoms, 120 k-points, 4 steps): 14 s on 4 vCPUs (AMD EPYC).", "r²SCAN single point with band energies (16 atoms, 336 k-points, bands at 252 k-points, spin-polarised): 71 s on 16 vCPUs (AMD EPYC).", "Together these used 4.1 vCPU-hours."]}}